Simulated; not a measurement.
{"material": "amorphous SiO₂/largely crystalline HfO₂ with an oxide layer of 50% Ba and 50% Tl", "family": "dipole layers between amorphous silica and largely crystalline hafnia", "design": {"dopant": "Tl", "codopant": "Ba", "share": 50}, "added_cations_1e14_per_cm2": {"Ba": 3.63, "Tl": 3.63}, "method": "Learned potentials made this structure. NEP89 quenched the two films, and PET-MAD relaxed them, and then, with every mass set to 25 u, melted the middle of the stack at 5000 K, held it at 3200 K for 4.5 ps, cooled it to 1400 K in 9 ps and then to 100 K, and relaxed it. r²SCAN at 500 eV (PAW, Γ point, dipole correction) then relaxed it for up to 12 steps, towards 0.12 eV/Å. Atoms tagged 0 stayed where the potentials put them, and those tagged 2 moved as one body. The undoped stacks' and crystalline oxides' values were calculated beforehand in the DFT code, with the same PAW files. A threshold shift is the vacuum step of a blank, which is the same stack with a layer of HfO₂, less this stack's.", "check_against_measurements": "This method missed its check: for six elements, differences between mean shifts were 0.32 V off, where 0.25 was allowed and predicting no change gives 0.44. That supports a large change's direction, and not its size. The other quantities are unchecked. No measured shift was compared for Ba. No measured shift was compared for Tl.", "limits": "There is no silicon channel, gate metal or fixed charge, and the layer was put at the interface by hand. The potentials have no explicit long-range electrostatics. PET-MAD's energies favour large dipoles more than r²SCAN's do, so it probably exaggerates differences between layers. The slab's free faces can set its gap. The melt's height is fixed by an assumed volume for each oxide, which the added thickness mostly repeats.", "note": "This is one small glass. Its step scatters from glass to glass by 0.6 to 1.2 V, depending on the layer, so only the mean of many is a prediction. A state's shares are as the DFT code divides it among the atoms, and another division would give other shares.", "zero_of_the_shifts": "The blank only adds HfO₂ to HfO₂, which should shift nothing, yet its vacuum step lies 0.26 ± 0.05 V from that of the stack with no layer, for an unknown cause. So the zero of these shifts is unsure by about that much, and those from the blank were mostly more negative than the measured ones.", "threshold_shift_of_all_cells_V": {"mean": -1.198, "standard_error": 0.087, "cells": 123, "mean_from_the_stack_with_no_layer": -0.944}, "r2SCAN": {"vacuum_step_hafnia_less_silica_eV": -1.393, "slab_gap_eV": 3.211, "highest_filled_state_shares": {"Si": 0.01, "O": 0.62, "Hf": 0.03, "Tl": 0.33, "Ba": 0.01}, "lowest_empty_state_shares": {"Si": 0.01, "O": 0.31, "Hf": 0.02, "Tl": 0.46, "Ba": 0.2}, "threshold_shift_V": -0.386, "largest_force_left_eV_per_angstrom": 0.082, "dopants": {"Ba": {"effective_coordination_number": 3.88, "oxygen_bond_angstrom": 2.588, "share_of_its_oxygens_on_Si": 0.36, "share_of_its_oxygens_on_Hf": 0.71}, "Tl": {"effective_coordination_number": 3.01, "oxygen_bond_angstrom": 2.482, "share_of_its_oxygens_on_Si": 0.42, "share_of_its_oxygens_on_Hf": 0.67}}, "Si_O_Si_bridges": 46, "oxygens_on_one_Si": 5, "O_O_bonds": 0}, "structure_from_the_learned_potentials": {"cell_angstrom": [10.5, 10.5, 29.0], "elements": "Si O O Si O O O O O O O O O O Si O O O O Si O Si O Si O O O Si O O Si O Si Si O O O O O Si O O Si Si Si Si Si O O O O O O Si Si O O O Si Si Si Si O O O O O O Si Si O O O O O Hf O O Hf Hf O O O Hf Hf O Hf O Hf O O Hf O O O O O O O O O O Hf Hf O Hf O Hf Hf Hf O O Hf O O O O O O O O Hf O O O O O O Hf O O Hf O Hf Hf O Hf O Hf Hf Hf O O O O Tl Ba O Tl O Ba Tl O Tl Ba Ba O O", "tags": "01100000110010110111111101010010011001101110101111100110110000110000011012222112121222122211122222122121112111112111221112112121122211112221212211111111111111", "positions_angstrom": [[5.218, 5.362, 7.852], [2.574, 3.485, 10.083], [8.034, 3.808, 8.993], [4.324, 3.213, 5.963], [1.137, 1.319, 5.779], [6.629, 0.207, 5.981], [0.399, 10.289, 7.933], [4.559, 6.758, 7.293], [0.065, 3.802, 9.387], [1.767, 7.161, 12.117], [2.836, 3.386, 5.321], [2.194, 7.564, 6.509], [1.619, 9.929, 11.823], [7.838, 1.337, 8.099], [1.355, 2.876, 9.208], [9.215, 6.017, 9.949], [4.456, 1.588, 6.092], [9.088, 9.331, 9.669], [5.327, 6.962, 11.769], [8.424, 1.476, 12.214], [5.4, 5.568, 9.426], [4.334, 9.908, 9.29], [3.473, 0.394, 10.245], [5.963, 2.879, 11.571], [0.028, 6.51, 5.361], [2.209, 2.012, 12.137], [10.154, 7.907, 7.514], [1.035, 8.44, 11.435], [5.563, 3.87, 5.087], [4.366, 4.037, 7.386], [2.101, 0.802, 11.034], [4.326, 9.26, 6.14], [7.028, 4.199, 5.789], [9.339, 4.797, 8.949], [9.999, 8.386, 11.993], [3.38, 8.829, 8.505], [7.637, 2.713, 5.997], [5.393, 9.127, 10.217], [4.453, 2.796, 12.143], [1.472, 2.885, 6.058], [3.762, 5.052, 11.472], [7.481, 8.077, 11.411], [5.893, 8.492, 11.609], [0.607, 7.782, 6.191], [2.973, 3.546, 11.666], [0.201, 0.11, 6.312], [8.725, 9.066, 11.229], [6.311, 4.499, 11.633], [9.41, 1.791, 13.421], [8.302, 10.362, 12.09], [5.569, 9.282, 12.936], [1.792, 2.91, 7.649], [9.182, 0.542, 6.0], [5.193, 5.557, 11.013], [7.724, 2.297, 9.401], [9.522, 5.233, 7.41], [6.213, 2.289, 10.08], [1.104, 1.396, 9.884], [10.381, 8.952, 8.746], [7.81, 1.194, 6.497], [5.103, 0.162, 6.533], [3.623, 8.076, 7.08], [0.984, 8.384, 9.816], [8.703, 1.945, 10.671], [5.194, 0.178, 8.141], [0.514, 9.245, 5.476], [6.644, 5.122, 7.084], [0.252, 3.848, 5.584], [9.777, 5.136, 5.823], [2.074, 6.063, 13.302], [2.028, 4.425, 12.853], [8.309, 4.967, 5.101], [9.365, 1.77, 17.879], [5.446, 8.414, 22.088], [5.447, 5.695, 21.904], [1.949, 6.949, 23.486], [1.948, 5.696, 21.904], [5.334, 9.884, 18.214], [2.266, 6.757, 16.128], [5.444, 1.694, 23.477], [3.682, 9.787, 20.245], [3.694, 0.401, 23.842], [2.002, 9.7, 18.292], [7.195, 9.532, 22.374], [0.196, 4.287, 22.391], [1.943, 3.169, 22.095], [3.788, 8.419, 18.614], [7.192, 2.841, 23.911], [8.943, 1.694, 23.48], [8.946, 3.172, 22.099], [9.235, 4.537, 18.126], [3.478, 3.404, 17.983], [7.145, 1.689, 19.451], [7.195, 8.096, 23.908], [1.939, 0.445, 21.89], [8.95, 5.7, 21.91], [8.942, 0.447, 21.891], [1.948, 8.416, 22.087], [7.314, 8.878, 16.318], [0.194, 2.84, 23.913], [5.444, 0.443, 21.89], [3.995, 2.397, 16.351], [3.696, 4.284, 22.384], [1.976, 0.656, 19.722], [5.274, 4.308, 18.246], [5.315, 5.619, 19.737], [3.697, 8.097, 23.906], [1.965, 5.82, 19.817], [9.039, 5.7, 19.75], [0.176, 3.134, 18.627], [7.198, 4.95, 20.23], [0.198, 1.78, 20.112], [5.447, 6.948, 23.486], [8.623, 7.262, 18.55], [0.171, 4.462, 20.303], [3.858, 1.78, 19.409], [7.192, 0.399, 23.847], [3.699, 5.652, 23.859], [9.076, 9.738, 18.202], [5.689, 7.275, 18.53], [3.591, 8.277, 16.434], [3.697, 9.532, 22.37], [0.372, 8.024, 16.509], [3.606, 4.469, 20.221], [7.197, 5.653, 23.864], [0.983, 6.125, 14.528], [8.947, 8.418, 22.096], [0.238, 9.773, 20.186], [8.962, 0.659, 19.66], [5.446, 3.168, 22.092], [0.204, 5.653, 23.867], [1.942, 1.694, 23.478], [3.283, 5.116, 16.503], [5.48, 0.648, 19.792], [7.178, 8.678, 18.265], [3.399, 6.468, 14.159], [0.198, 9.534, 22.372], [0.191, 0.399, 23.847], [8.949, 6.951, 23.492], [0.223, 8.42, 18.53], [7.196, 4.286, 22.389], [7.229, 9.703, 20.169], [3.694, 2.842, 23.908], [0.201, 8.097, 23.906], [0.235, 6.974, 19.937], [8.971, 5.586, 12.11], [8.985, 0.101, 15.723], [1.724, 4.453, 18.32], [9.112, 6.457, 15.892], [2.073, 7.136, 18.199], [4.671, 4.047, 14.709], [7.293, 3.136, 17.332], [1.759, 1.912, 18.003], [0.597, 3.11, 14.416], [5.59, 7.794, 14.803], [2.773, 0.319, 16.059], [3.701, 6.988, 20.042], [6.947, 2.131, 12.622]]}, "structure_after_r2SCAN": {"cell_angstrom": [10.5, 10.5, 29.0], "elements": "Si O O Si O O O O O O O O O O Si O O O O Si O Si O Si O O O Si O O Si O Si Si O O O O O Si O O Si Si Si Si Si O O O O O O Si Si O O O Si Si Si Si O O O O O O Si Si O O O O O Hf O O Hf Hf O O O Hf Hf O Hf O Hf O O Hf O O O O O O O O O O Hf Hf O Hf O Hf Hf Hf O O Hf O O O O O O O O Hf O O O O O O Hf O O Hf O Hf Hf O Hf O Hf Hf Hf O O O O Tl Ba O Tl O Ba Tl O Tl Ba Ba O O", "tags": "01100000110010110111111101010010011001101110101111100110110000110000011012222112121222122211122222122121112111112111221112112121122211112221212211111111111111", "positions_angstrom": [[5.218, 5.362, 7.852], [2.67, 3.379, 10.04], [8.088, 3.808, 9.024], [4.324, 3.213, 5.963], [1.137, 1.319, 5.779], [6.629, 0.207, 5.981], [0.399, 10.289, 7.933], [4.559, 6.758, 7.293], [0.124, 3.797, 9.409], [1.821, 7.072, 11.956], [2.836, 3.386, 5.321], [2.194, 7.564, 6.509], [1.642, 9.857, 11.786], [7.838, 1.337, 8.099], [1.393, 2.84, 9.211], [9.289, 6.019, 9.943], [4.456, 1.588, 6.092], [9.108, 9.329, 9.698], [5.374, 6.933, 11.721], [8.52, 1.481, 12.192], [5.418, 5.535, 9.421], [4.365, 9.877, 9.275], [3.524, 0.339, 10.255], [6.024, 2.841, 11.554], [0.028, 6.51, 5.361], [2.292, 1.907, 12.122], [10.154, 7.907, 7.514], [1.066, 8.372, 11.374], [5.563, 3.87, 5.087], [4.366, 4.037, 7.386], [2.139, 0.732, 11.009], [4.326, 9.26, 6.14], [7.028, 4.199, 5.789], [9.399, 4.791, 8.953], [10.045, 8.322, 11.982], [3.38, 8.829, 8.505], [7.637, 2.713, 5.997], [5.46, 9.076, 10.142], [4.521, 2.722, 12.126], [1.472, 2.885, 6.058], [3.813, 4.972, 11.469], [7.507, 8.1, 11.461], [5.901, 8.479, 11.563], [0.607, 7.782, 6.191], [3.034, 3.433, 11.626], [0.201, 0.11, 6.312], [8.772, 9.057, 11.262], [6.349, 4.466, 11.632], [9.545, 1.86, 13.338], [8.435, 10.35, 12.172], [5.496, 9.268, 12.865], [1.792, 2.91, 7.649], [9.182, 0.542, 6.0], [5.227, 5.514, 11.004], [7.764, 2.29, 9.394], [9.522, 5.233, 7.41], [6.255, 2.273, 10.061], [1.136, 1.353, 9.878], [10.381, 8.952, 8.746], [7.81, 1.194, 6.497], [5.103, 0.162, 6.533], [3.623, 8.076, 7.08], [0.998, 8.36, 9.766], [8.753, 1.874, 10.628], [5.194, 0.178, 8.141], [0.514, 9.245, 5.476], [6.644, 5.122, 7.084], [0.252, 3.848, 5.584], [9.777, 5.136, 5.823], [2.137, 5.915, 13.076], [1.98, 4.3, 12.652], [8.309, 4.967, 5.101], [9.536, 1.51, 17.499], [5.593, 8.172, 21.696], [5.594, 5.453, 21.512], [2.096, 6.708, 23.093], [2.096, 5.454, 21.512], [5.49, 9.664, 17.822], [2.382, 6.566, 15.836], [5.591, 1.452, 23.085], [3.842, 9.553, 19.863], [3.841, 0.159, 23.45], [2.153, 9.502, 17.916], [7.342, 9.29, 21.982], [0.344, 4.045, 21.999], [2.09, 2.927, 21.703], [3.946, 8.199, 18.258], [7.34, 2.6, 23.519], [9.09, 1.452, 23.088], [9.093, 2.931, 21.706], [9.39, 4.295, 17.734], [3.615, 3.199, 17.664], [7.309, 1.467, 19.094], [7.342, 7.854, 23.516], [2.086, 0.204, 21.498], [9.097, 5.458, 21.518], [9.09, 0.205, 21.499], [2.095, 8.174, 21.695], [7.504, 8.658, 15.957], [0.341, 2.599, 23.521], [5.591, 0.201, 21.498], [4.163, 2.222, 16.023], [3.843, 4.042, 21.992], [2.136, 0.436, 19.337], [5.448, 4.086, 17.827], [5.48, 5.377, 19.326], [3.845, 7.856, 23.514], [2.102, 5.591, 19.438], [9.179, 5.448, 19.362], [0.33, 2.897, 18.242], [7.345, 4.699, 19.844], [0.349, 1.551, 19.74], [5.594, 6.706, 23.094], [8.754, 7.021, 18.189], [0.314, 4.215, 19.917], [4.021, 1.545, 19.047], [7.34, 0.158, 23.454], [3.846, 5.411, 23.467], [9.217, 9.502, 17.862], [5.85, 7.047, 18.136], [3.733, 8.069, 16.121], [3.844, 9.291, 21.978], [0.486, 7.876, 16.165], [3.757, 4.222, 19.807], [7.344, 5.411, 23.472], [1.045, 5.951, 14.306], [9.094, 8.177, 21.704], [0.395, 9.542, 19.815], [9.118, 0.436, 19.292], [5.594, 2.926, 21.7], [0.351, 5.412, 23.475], [2.09, 1.452, 23.086], [3.461, 4.967, 16.233], [5.643, 0.417, 19.409], [7.335, 8.458, 17.9], [3.457, 6.321, 13.925], [0.345, 9.292, 21.98], [0.338, 0.158, 23.455], [9.096, 6.709, 23.1], [0.37, 8.201, 18.197], [7.343, 4.045, 21.997], [7.357, 9.472, 19.793], [3.841, 2.6, 23.516], [0.348, 7.855, 23.514], [0.365, 6.726, 19.574], [8.975, 5.563, 12.084], [9.314, -0.243, 15.366], [1.845, 4.253, 17.93], [9.205, 6.268, 15.606], [2.185, 6.958, 17.878], [5.031, 3.958, 14.621], [7.494, 2.823, 16.935], [1.933, 1.704, 17.644], [0.783, 3.039, 14.408], [5.719, 7.562, 14.587], [3.063, 0.113, 15.664], [3.859, 6.733, 19.649], [7.035, 2.115, 12.594]]}, "run_times": ["melt and quench of 2 cells with the learned potential PET-MAD, 64 runs (158 atoms): 1,939 to 5,186 s each on 4 vCPUs (AMD EPYC, Intel Xeon).", "r²SCAN relaxation, 123 runs (158 atoms): 122 to 1,612 s each on 16 vCPUs (AMD EPYC, Intel Xeon).", "HSE06 single point, 4 runs (158 atoms): 371 to 1,193 s each on 16 vCPUs (AMD EPYC, Intel Xeon)."]}